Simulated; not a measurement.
{"formula": "CrB6H16", "space_group": "P-1", "property": "effective masses", "method": {"name": "r²SCAN+rVV10 without spin–orbit coupling or phonons, as the bare bands' conductivity masses, averaged over each edge's carriers at 300 K", "program": "The DFT code and BoltzTraP2 26.3.1"}, "notes": ["A carrier's mass is the harmonic mean over directions.", "The distance to the next band is the least at one k-point, among the states within 0.1 eV of the edge.", "A density-of-states mass is that of one band with both spins which would hold as many carriers.", "The moments are held in their order, which a real crystal may have lost at 300 K. Another order, even of nearly the same energy, can halve or double a heavy mass.", "Values are capped at 50 mₑ. A heavier mass is only rough, and the interpolation's noise can make it far too light.", "Coordinates of k are in the reciprocal axes of the conventional cell.", "The remaining notes are on the crystal's structure and ground state.", "Without a U, the gap in r²SCAN+rVV10 of a compound with moments on an open d shell can be several times too narrow.", "r²SCAN+rVV10 can choose the wrong magnetic order, or give one to a crystal that really has none."], "caution": "Some of these results are doubtful; see the notes after them.", "structure": {"cell": {"a": 4.301, "b": 5.537, "c": 8.679, "alpha": 103.4, "beta": 93.01, "gamma": 111.3}, "sites": [["Cr", "1a", 0, 0, 0], ["B", "2i", 0.1079, 0.8234, 0.6235], ["B", "2i", 0.2733, 0.7943, 0.8112], ["B", "2i", 0.3224, 0.1126, 0.7932], ["H", "2i", 0.078, 0.7007, 0.9036], ["H", "2i", 0.124, 0.6082, 0.6859], ["H", "2i", 0.1923, 0.2513, 0.4047], ["H", "2i", 0.1507, 0.2232, 0.872], ["H", "2i", 0.2003, 0.1072, 0.6565], ["H", "2i", 0.2579, 0.7937, 0.5133], ["H", "2i", 0.3913, 0.7322, 0.1872], ["H", "2i", 0.5324, 0.7627, 0.8387]], "relaxed_in": "r²SCAN+rVV10", "starting_structure": "a measured one from the Crystallography Open Database"}, "values": {"electron_mass_mₑ": 4.2, "electron_masses_by_direction_mₑ": {"at 10° from b": 1.8, "at 23° from a": 8.5, "at 17° from [111]": 25}, "electron_density_of_states_mass_mₑ": 3.6, "effective_density_of_conduction_states_at_300_K_per_cm3": 1.7e+20, "conduction_bottom_at": "zone-boundary point k = (0.5, −0.5, 0.5)", "distance_to_the_next_conduction_band_of_its_spin_eV": 2.97, "distance_to_the_conduction_bottom_of_the_other_spin_eV": 0.42, "hole_mass_mₑ": 11, "hole_masses_by_direction_mₑ": {"at 6° from a": 4.3, "at 8° from the normal to the ab plane": 46, "at 10° from the normal to the ac plane": "over 50"}, "hole_density_of_states_mass_mₑ": 7.7, "effective_density_of_valence_states_at_300_K_per_cm3": 5.3e+20, "valence_top_at": "zone-boundary point k = (0, 0, 0.5)", "distance_to_the_next_valence_band_of_its_spin_eV": 1.06, "distance_to_the_valence_top_of_the_other_spin_eV": 2.36}, "ground_state": {"method": "r²SCAN+rVV10", "program": "dft", "energy_above_hull_meV_per_atom": 37, "magnetic_order": "ferromagnetic", "kind_of_order_is_decided_in_this_method": false}, "notes_on_the_results": {"notes": ["Holes, whose edge lies at the zone-boundary point k = (0, 0, 0.5): 4.30 mₑ at 6° from a, 46.1 at 8° from the normal to the ab plane and 87 at 10° from the normal to the ac plane, with a harmonic mean of 11.3. Their density-of-states mass, that of one band with both spins which would hold as many carriers as all their valleys do, is 7.68 mₑ. At the edge's own wavevector, the next band of its spin lies 1.37 eV lower. Among the states within 0.1 eV of the edge, that vertical distance falls to about 1.06 eV. The other spin's edge lies about 2.36 eV lower.", "The gap of these bands, 1.28 eV, is well under HSE06's, 3.30, but HSE06 can overstate the gaps of such compounds, so either may be the nearer.", "The remaining notes are on the crystal's structure and ground state.", "Its volume ends 7% smaller than in the measured structure from which it began. The calculation leaves out thermal and zero-point expansion.", "The magnetic order is undecided, since the lowest states are too close to rank with confidence."], "on_the_method": {"known_error": "We have no test on magnets or on bands as narrow as its electrons' and holes', whose masses depend strongly on the functional, and whose real carriers often hop as small polarons."}}, "run_times": {"this_property": ["r²SCAN+rVV10 single point with band energies, 4 runs (23 atoms, 252 k-points, spin-polarised): from 18 s (bands at 169 k-points) to 34 s (bands at 295 k-points) on 16 vCPUs (AMD EPYC), summing to 99 s.", "BoltzTraP2, band interpolation and Boltzmann transport (23 atoms, 3 bands, 424 irreducible k-points): 3 s on 4 vCPUs (AMD EPYC).", "Together these used 27 vCPU-minutes."]}}